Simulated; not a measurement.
{"formula": "Rb2InNp3O12", "space_group": "C2/m", "property": "orbital make-up of the electronic states", "method": {"name": "r²SCAN+U (U = 1 eV on Np), with Löwdin's projections of the states", "program": "dft", "known_error": "We haven't tested it with a U on an f shell, and without a U another choice of orbitals often changes a share by 10 to 60% of itself, and typically moves a centre by 0.1 eV, or by 0.3 for an early metal's d and 0.7 for a metal's p."}, "notes": ["The DFT code projects the states on free atoms' orbitals, made orthogonal by Löwdin's method, and our own script averages over energy, so counts and shares are approximate.", "A shell's centre is the mean energy of the middle 80% of its filled states, over all its element's atoms, and its marks are the means around their 10% and 90% points. Its count includes its share of the bonds, so a formally empty shell has one too.", "What a shell has below the lowest energy that is counted, as in the 2s bands of N, O and F, is left out, so its count can be short.", "Energies are from the valence-band top, and states are counted down to −12 eV, or −17 for Rb 4p and In 5s. A shell may have gaps between its marks, so its centre is a mean and needn't be a level. Weight in a distant band can pull a mark far out, and the centre too.", "The U lowers the filled states of the shell that it acts on and raises the empty ones, so these figures depend on its size.", "In reality the 5f states of Np are much changed by spin–orbit coupling and by correlation, which are left out, so their figures are only a rough guide.", "The shares of the highest filled and the lowest empty state are means over any states that are degenerate with them. Those within 0.3 eV can differ, since a flatter band nearby can outweigh that state.", "The rest of the states lies in shells that aren't named, such as most elements' outer s, or in no orbital, as between the atoms. Most metals' empty p shells aren't projected on, so their neighbours' counts and shares take in part of that weight.", "The d shell of Np is wide enough to take in part of the neighbours' states, so its weight in the filled states can be too high.", "These states are calculated without spin–orbit coupling, which would split In 5p and Rb 4p.", "The remaining notes are on the crystal's structure and ground state.", "The ground state's moments on neptunium are the spins alone, without the orbital moments that spin–orbit coupling brings. The real moments on neptunium, and their order, may be quite different, or they may vanish.", "With spin–orbit coupling a gap in r²SCAN+U is usually too narrow, so it needn't be nearer the real one than the gap without.", "r²SCAN+U can choose the wrong magnetic order, or give one to a crystal that really has none.", "With a U, an order of the f orbitals can distort a crystal far more than it really does."], "caution": "The crystal's structure or ground state is in some doubt; see the notes after the results.", "values": {"filled_shells": {"Rb 4p": {"electrons_per_atom": 6.0, "centre_eV": -9.54, "lower_mark_eV": -9.6, "upper_mark_eV": -9.5}, "In 5s": {"electrons_per_atom": 0.5, "centre_eV": -5.78, "lower_mark_eV": -13.2, "upper_mark_eV": -2.4}, "In 5p": {"electrons_per_atom": 0.6, "centre_eV": -3.58, "lower_mark_eV": -4.6, "upper_mark_eV": -1.6}, "Np 6d": {"electrons_per_atom": 1.7, "centre_eV": -3.18, "lower_mark_eV": -4.3, "upper_mark_eV": -1.9}, "Np 5f": {"electrons_per_atom": 3.5, "centre_eV": -1.58, "lower_mark_eV": -3.0, "upper_mark_eV": -0.2}, "O 2p": {"electrons_per_atom": 4.5, "centre_eV": -2.1, "lower_mark_eV": -3.8, "upper_mark_eV": -0.4}}, "shares_within_0.3_eV_of_the_valence_band_top_percent": {"O 2p": 54, "Np 5f": 41, "the rest": 5}, "shares_within_0.3_eV_of_the_conduction_band_bottom_percent": {"Np 5f": 100}, "shares_of_the_highest_filled_state_percent": {"O 2p": 71, "Np 5f": 18, "the rest": 10}, "shares_of_the_lowest_empty_state_percent": {"Np 5f": 100}}, "structure": {"cell": {"a": 12.881, "b": 7.865, "c": 7.612, "beta": 122.05}, "sites": [["Rb", "4i", 0.3905, 0, 0.6534], ["In", "2a", 0, 0, 0], ["Np", "2c", 0, 0, 0.5], ["Np", "4e", 0.25, 0.25, 0], ["O", "4i", 0.0666, 0, 0.3268], ["O", "4i", 0.3177, 0, 0.0705], ["O", "8j", 0.1204, 0.1877, 0.6793], ["O", "8j", 0.129, 0.1988, 0.0669]], "relaxed_in": "r²SCAN+U (U = 1 eV on Np)", "starting_structure": "a calculated one from the Alexandria database"}, "ground_state": {"method": "r²SCAN+U", "program": "dft", "energy_above_hull_meV_per_atom": 51, "magnetic_order": "antiferromagnetic"}, "notes_on_the_results": {"notes": ["The highest energy at which Rb 4p holds most of the states is −9.50 eV, and the next band begins 3.65 eV above that.", "The remaining notes are on the crystal's structure and ground state.", "The crystal's relaxation began in space group R-3m with 18 atoms in the primitive cell, and didn't keep that symmetry.", "The electrons with a U may settle in several states, and this is the lowest that a search found in this cell."]}, "run_times": {"this_property": ["r²SCAN+U single point with density of states (18 atoms, 4×4×4 k-mesh, 9×9×9 k-mesh for the density of states, spin-polarised): 11 min on 16 vCPUs (Intel Xeon)."]}}